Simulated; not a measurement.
{"material": "amorphous Fe₆₄B₂₆Ta₁₀", "nominal_atomic_percent": {"B": 26.0, "Fe": 64.0, "Ta": 10.0}, "how_its_cells_were_made": "The learned potential PET-OMat-S 1.0 cooled 4 melts of about 100 atoms (starting temperature 3300 to 3800 K) at 91 to 110 K/ps, with its pressure corrected to DFT's, to 45% of their starting temperature, and then to 300 K in a few ps. VASP, in r²SCAN at one k-point, with collinear spin from a ferromagnetic start, then relaxed each glass's atoms and volume at 0 K. So fast a quench leaves more disorder than a real glass has, and the composition may really crystallise or unmix.", "cell": "Number 1 of 4. One cell's values scatter about the glass's.", "atoms_in_the_cell": {"B": 26, "Fe": 64, "Ta": 10}, "structure": {"method": "A learned potential's quench, relaxed in r²SCAN by VASP.", "cubic_cell_side_angstrom": 10.225, "positions_angstrom": {"B": [[2.2, 1.68, 1.45], [7.81, 9.55, 8.39], [0.1, 4.57, 7.5], [3.47, 2.98, 6.8], [2.75, 1.44, 9.97], [0.26, 7.79, 7.36], [9.33, 1.49, 1.63], [1.45, 1.21, 8.7], [3.65, 8.03, 4.49], [9.4, 1.48, 5.13], [7.06, 6.54, 9.09], [4.78, 1.19, 9.4], [4.43, 9.73, 8.82], [5.2, 6.53, 9.1], [7.88, 7.46, 1.81], [0.5, 8.94, 0.63], [3.07, 5.92, 2.26], [2.92, 3.04, 5.13], [6.37, 3.85, 3.79], [7.67, 2.28, 8.1], [2.37, 4.62, 9.63], [1.34, 7.45, 6.07], [1.9, 6.28, 9.75], [5.98, 10.16, 4.85], [9.67, 4.67, 1.52], [8.85, 6.4, 9.39]], "Fe": [[0.28, 0.79, 3.46], [3.45, 7.63, 8.69], [2.27, 9.6, 9.66], [8.86, 9.63, 1.6], [8.72, 0.79, 7.04], [6.77, 6.2, 3.2], [9.88, 2.45, 8.4], [7.18, 9.22, 6.28], [3.42, 1.15, 7.91], [4.46, 3.16, 3.57], [4.22, 7.62, 2.5], [6.44, 2.38, 9.82], [9.92, 5.17, 3.57], [0.41, 8.84, 2.79], [9.91, 6.03, 5.89], [1.34, 2.94, 10.13], [0.74, 2.97, 4.46], [7.33, 1.21, 1.64], [4.07, 6.0, 4.16], [5.92, 4.74, 9.76], [7.86, 5.53, 0.83], [6.36, 3.34, 1.73], [8.13, 8.24, 10.1], [1.81, 3.47, 7.92], [7.69, 6.94, 5.65], [2.11, 9.46, 4.78], [4.25, 9.84, 3.7], [1.89, 4.88, 5.81], [3.87, 5.05, 8.02], [0.02, 4.93, 9.57], [1.46, 6.13, 7.77], [6.04, 1.51, 3.56], [1.42, 5.24, 1.34], [6.18, 0.63, 7.89], [9.43, 3.41, 6.12], [0.55, 0.77, 0.51], [7.84, 4.77, 4.95], [4.32, 8.84, 0.52], [2.41, 9.83, 2.06], [1.96, 9.13, 7.36], [8.83, 7.52, 3.64], [6.04, 7.16, 0.73], [9.83, 6.91, 1.39], [6.33, 10.01, 10.21], [0.44, 7.55, 9.36], [6.03, 8.38, 8.54], [2.38, 4.37, 3.54], [3.35, 6.89, 6.23], [2.13, 7.61, 1.06], [3.14, 3.59, 1.45], [5.04, 5.15, 2.11], [3.99, 3.18, 9.58], [8.07, 0.14, 4.14], [5.45, 2.9, 7.69], [5.69, 7.8, 4.78], [8.46, 7.65, 7.76], [5.8, 6.54, 7.11], [8.66, 3.15, 0.39], [2.56, 1.67, 3.51], [4.35, 1.5, 5.51], [10.13, 9.78, 8.53], [3.79, 5.9, 0.26], [8.38, 0.9, 9.64], [0.6, 3.0, 2.09]], "Ta": [[1.61, 6.97, 3.83], [5.08, 4.45, 5.73], [4.56, 1.28, 1.48], [7.04, 2.17, 5.77], [7.9, 4.61, 7.9], [8.51, 2.89, 3.32], [4.42, 9.26, 6.48], [9.88, 9.05, 5.54], [1.33, 1.3, 6.27], [6.43, 9.1, 2.53]]}}, "density": {"method": "The volume that VASP's r²SCAN gave after the learned potential's quench.", "known_error": "Against 31 measured amorphous metals it was 3% high on average, and its root-mean-square error in a change was 9%.", "g_per_cm3": 8.8}}